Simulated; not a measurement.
{"formula": "RbBeInCl4", "space_group": "P2_1/m", "property": "relaxed structure and formation energy", "method": {"name": "r²SCAN+rVV10", "program": "dft"}, "notes": ["A learned potential took the relaxation's first steps, and DFT finished it. No distortion of lower symmetry was looked for, except any that an order of spins or orbitals brings, so the crystal may be unstable against one.", "The hull is built from a list of measured and predicted phases of these elements, in the same method. Most of those were relaxed by a learned potential and then loosely by DFT, which in a few left the potential's cell as it was.", "A label such as Cl1 counts that element's sites, in the structure's order.", "The formation energy is relative to bcc Rb, hcp Be, fcc In and Cl₂ molecules.", "Our list of phases has no other structure of this formula, so none was compared.", "The gap of a halide in r²SCAN+rVV10 is typically 25 to 35% too narrow, by our tests."], "values": {"formation_energy_eV_per_atom": -1.723, "energy_above_hull_meV_per_atom": 8, "cohesive_energy_eV_per_atom": 3.52, "band_gap_eV": 4.14, "gap_is_direct": false, "least_direct_gap_eV": 4.35, "density_g_per_cm3": 3.1, "volume_Å3_per_atom": 26.87, "magnetic_order": "none", "dimensions_of_bonding": 3, "is_polar": false, "nearest_neighbours_Å": {"Be–Cl": 2.01, "In–Cl": 3.06, "Rb–Cl": 3.21}, "neighbours": {"Rb": "9 Cl at 3.21 to 3.45 Å", "Be": "4 Cl (1 at 2.01, 2 at 2.03 and 1 at 2.04 Å) [BeCl₄ tetrahedron, angles 106 to 112°]", "In": "7 Cl at 3.06 to 3.44 Å [1 more Cl at 3.83 Å]", "Cl1": "1 Be at 2.01 Å, 1 Rb at 3.21 Å and 3 In (1 at 3.29 and 2 at 3.44 Å)", "Cl2": "1 Be at 2.04 Å and 4 Rb (1 at 3.25, 1 at 3.33 and 2 at 3.44 Å)", "Cl3": "1 Be at 2.03 Å, 2 In at 3.06 and 3.25 Å and 2 Rb at 3.33 and 3.45 Å"}, "shortest_distances_of_other_pairs_Å": {"Rb–Be": 3.57, "Be–In": 3.62}, "lowest_mixture_of_other_formulas": [{"formula": "BeIn2Cl4", "space_group": "P2_1/m", "share_of_atoms": 0.5, "formation_energy_eV_per_atom": -1.322, "structure_is_from": "our own calculations"}, {"formula": "Rb2BeCl4", "space_group": "Pnma", "share_of_atoms": 0.5, "formation_energy_eV_per_atom": -2.14, "structure_is_by_analogy": true}], "energy_above_that_mixture_meV_per_atom": 8}, "structure": {"cell": {"a": 6.557, "b": 6.725, "c": 8.986, "beta": 108.33}, "sites": [["Rb", "2e", 0.2124, 0.25, 0.0271], ["Be", "2e", 0.8295, 0.25, 0.2344], ["In", "2e", 0.3042, 0.25, 0.5766], ["Cl", "2e", 0.6076, 0.25, 0.3466], ["Cl", "2e", 0.6927, 0.25, -0.0033], ["Cl", "4f", -0.0256, 0.5091, 0.7027]], "relaxed_in": "r²SCAN+rVV10", "before_relaxation": {"source": "a calculated one from the Alexandria database", "space_group": "P2_1/m", "cell": {"a": 6.91, "b": 6.884, "c": 9.419, "beta": 105.69}, "sites": [["Rb", "2e", 0.2226, 0.25, 0.0338], ["Be", "2e", 0.8143, 0.25, 0.2301], ["In", "2e", 0.2662, 0.25, 0.5523], ["Cl", "2e", 0.5995, 0.25, 0.3388], ["Cl", "2e", 0.6993, 0.25, 0.0069], ["Cl", "4f", 0.0018, 0.5125, 0.7122]]}}, "notes_on_the_results": {"notes": ["Through its 4 Cl, Be shares edges with 3 In, and a corner with 1 In. Through its 7 Cl, In shares edges with 3 Be and 4 In, and corners with 1 Be and 2 In. That count leaves out Rb.", "No moments survive from a start with parallel spins.", "The band gap is indirect, from the zone-boundary point k = (0, 0.5, 0.5) to the zone-boundary point k = (0, 0, 0.5). The least direct gap lies at a point near k = (0, 0.39, 0.5). Here k is in the reciprocal axes of the conventional cell."], "on_the_method": {"known_error": "On compounds with a large volume per atom in our tests, it missed measured formation enthalpies by 0.06 eV per atom and volumes by 1.7% on average. Its competing phases and elements may have used any of our builds. Put on one zero, their energies agreed within 0.13 meV per atom in nine of ten, but about one magnetic run in fifty ended in another state."}}, "run_times": {"relaxation_and_ground_state": ["The learned potential PET-MAD, first guess at the structure, which DFT may not use (14 atoms): 16 s on 4 vCPUs (AMD EPYC).", "r²SCAN+rVV10 single point (14 atoms, 24 k-points, spin-polarised): 26 s on 4 vCPUs (Intel Xeon).", "r²SCAN+rVV10 relaxation, 2 runs (14 atoms): 8 s (96 k-points, 2 steps) and 11 s (24 k-points, 7 steps) on 16 vCPUs.", "r²SCAN+rVV10 single point with band energies, 3 runs (14 atoms, 24 k-points): from 6 s (bands at 45 k-points) to 18 s (bands at 27 k-points) on 16 vCPUs, summing to 34 s.", "Together these used 17 vCPU-minutes."]}}